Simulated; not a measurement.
{"formula": "C6H4Br2ClN", "space_group": "P2_1/c", "property": "band gap", "method": {"name": "HSE06, without phonons or spin–orbit coupling, but for the values that name the coupling", "program": "dft", "known_error": "In our tests on crystals of molecules or rare-gas atoms, HSE06's gap was 2 to 4.6 eV narrower than our G₀W₀'s and 3.8 narrower than one measured band gap, though 0.3 above one edge of absorption."}, "notes": ["Coordinates of k are in the reciprocal axes of the conventional cell."], "caution": "The crystal's structure or ground state is in some doubt; see the notes after the results.", "values": {"band_gap_eV": 4.09, "gap_type": "indirect", "valence_top_at": "Γ", "conduction_bottom_at": "zone-boundary point k = (0.5, 0.5, 0)", "least_direct_gap_eV": 4.17, "least_direct_gap_at": "Γ", "band_gap_with_spin_orbit_eV": 4.09}, "structure": {"cell": {"a": 13.068, "b": 3.832, "c": 16.668, "beta": 115.26}, "sites": [["C", "4e", 0.1457, 0.1833, 0.1605], ["C", "4e", 0.1664, 0.1087, 0.0876], ["C", "4e", 0.2241, 0.1172, 0.2484], ["C", "4e", 0.269, 0.5429, 0.6015], ["C", "4e", 0.3253, 0.5436, 0.7576], ["C", "4e", 0.349, 0.623, 0.6863], ["H", "4e", 0.1038, 0.1669, 0.0212], ["H", "4e", 0.1431, 0.1215, 0.81], ["H", "4e", 0.269, 0.2054, 0.3789], ["H", "4e", 0.4278, 0.7482, 0.6962], ["N", "4e", 0.2012, 0.1892, 0.3195], ["Br", "4e", 0.0031, 0.1285, 0.642], ["Br", "4e", 0.4343, 0.6657, 0.8729], ["Cl", "4e", 0.2972, 0.6438, 0.5114]], "relaxed_in": "r²SCAN+rVV10", "starting_structure": "a measured one from the Crystallography Open Database"}, "ground_state": {"method": "r²SCAN+rVV10", "program": "dft", "energy_above_hull_meV_per_atom": 262, "band_gap_eV": 3.28, "magnetic_order": "none"}, "notes_on_the_results": {"notes": ["Spin–orbit coupling doesn't change the gap in r²SCAN on this structure, and so is taken not to change HSE06's.", "The remaining notes are on the crystal's structure and ground state.", "Its volume ends 6% smaller than in the measured structure from which it began. The calculation leaves out thermal and zero-point expansion.", "Learned potentials relaxed some other structures of this formula and put them higher, and DFT didn't calculate them, so one may still be lower."]}, "run_times": {"this_property": ["HSE06 single point with band energies (56 atoms, 15 k-points, bands at 10 k-points): 49 s on 32 vCPUs (Intel Xeon).", "r²SCAN single point, 2 runs (56 atoms): 11 s (18 k-points) and 22 s (56 k-points) on 16 vCPUs (Intel Xeon).", "r²SCAN single point with band energies, 3 runs (56 atoms, 18 k-points): from 23 s (bands at 19 k-points) to 29 s (bands at 35 k-points) on 16 vCPUs, summing to 81 s.", "r²SCAN+SOC single point with band energies (56 atoms, 18 k-points, with a search for the band edges over many further k-points): 45 s on 16 vCPUs (Intel Xeon).", "Together these used 69 vCPU-minutes.", "Of these, the runs added for a study of the band edges with spin–orbit coupling (methods run: r²SCAN, r²SCAN+SOC) used 42 vCPU-minutes.", "A calculation may also rest on runs that weren't added for it."]}}